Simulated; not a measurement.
{"formula": "PdTi2Se6", "space_group": "C2/m", "property": "relaxed structure and formation energy", "method": {"name": "r²SCAN+rVV10", "program": "dft", "known_error": "On layered crystals in our tests, it missed measured formation enthalpies by 0.08 eV per atom and volumes by 1.9% on average. Its competing phases and elements may have used any of our builds. Put on one zero, their energies agreed within 0.13 meV per atom in nine of ten, but about one magnetic run in fifty ended in another state."}, "notes": ["The hull is built from a list of measured and predicted phases of these elements, in the same method. Most of those were relaxed by a learned potential and then loosely by DFT, which in a few left the potential's cell as it was.", "In our tests the cohesive energies of 22 transition metals missed by 0.4 eV per atom on average, and a compound carries its elements' errors in proportion.", "The states at the Fermi level are averaged over about 0.1 eV.", "A label such as Se1 counts that element's sites, in the structure's order.", "The formation energy is relative to fcc Pd (ferromagnetic in r²SCAN+rVV10, unlike the real metal; the moments lower that metal by about 10 meV per Pd atom), ω-Ti (lower in r²SCAN+rVV10 than its usual form) and trigonal Se.", "Our list of phases has no other structure of this formula, so none was compared."], "values": {"formation_energy_eV_per_atom": -0.854, "energy_above_hull_meV_per_atom": 123, "cohesive_energy_eV_per_atom": 4.24, "band_gap_eV": 0.0, "states_at_fermi_level_per_eV_per_atom": 0.26, "unenhanced_sommerfeld_coefficient_mJ_per_K2_per_mol_of_atoms": 0.61, "density_g_per_cm3": 5.68, "volume_Å3_per_atom": 21.95, "magnetic_order": "none", "dimensions_of_bonding": 2, "is_polar": false, "nearest_neighbours_Å": {"Pd–Se": 2.44, "Ti–Se": 2.56}, "neighbours": {"Pd": "4 Se (2 at 2.44 and 2 at 2.46 Å), 4 Ti at 3.27 Å and 2 Pd at 3.29 Å [PdSe₄ square, angles 86 to 94°]", "Ti": "7 Se at 2.56 to 2.78 Å, 2 Pd at 3.27 Å and 2 Ti at 3.29 Å", "Se1": "1 Pd at 2.46 Å and 2 Ti at 2.56 Å", "Se2": "1 Pd at 2.44 Å and 2 Ti at 2.57 Å", "Se3": "3 Ti (2 at 2.59 and 1 at 2.78 Å) and 2 Se at 2.89 Å"}, "lowest_mixture_of_other_formulas": [{"formula": "TiSe2", "space_group": "P-3m1", "share_of_atoms": 0.667, "formation_energy_eV_per_atom": -1.304, "structure_is_from": "the Materials Project"}, {"formula": "PdSe2", "space_group": "P-3m1", "share_of_atoms": 0.333, "formation_energy_eV_per_atom": -0.323, "structure_is_by_analogy": true}], "energy_above_that_mixture_meV_per_atom": 123}, "structure": {"cell": {"a": 12.518, "b": 3.286, "c": 10.631, "beta": 115.39}, "sites": [["Pd", "2a", 0, 0, 0], ["Ti", "4i", 0.3281, 0, 0.7201], ["Se", "4i", 0.0022, 0, 0.2327], ["Se", "4i", 0.2158, 0, 0.1227], ["Se", "4i", 0.3222, 0, 0.4556]], "relaxed_in": "r²SCAN+rVV10", "before_relaxation": {"source": "a calculated one from the Alexandria database", "space_group": "C2/m", "cell": {"a": 13.842, "b": 3.299, "c": 11.187, "beta": 120.07}, "sites": [["Pd", "2a", 0, 0, 0], ["Ti", "4i", 0.3317, 0, 0.7212], ["Se", "4i", 0.0087, 0, 0.2269], ["Se", "4i", 0.207, 0, 0.129], ["Se", "4i", 0.3123, 0, 0.4579]]}}, "notes_on_the_results": {"notes": ["DFT reaches this structure both by itself and after a learned potential has taken the relaxation's first steps. No distortion of lower symmetry was looked for, except any that an order of spins or orbitals brings, so the crystal may be unstable against one.", "Through its 4 Se, Pd shares edges with 4 Ti. Through its 7 Se, Ti shares faces with 2 Ti, and edges with 2 Pd and 2 Ti.", "The strongest bonds, judged by their lengths, form layers, and the shortest contact between those is Se–Se at 3.49 Å.", "The PdSe₂ in the mixture lies 9 meV per atom below a measured form, which is in space group Pbca (COD 1539273).", "No lower state came from starting with parallel or opposed spins.", "Its electrons could fill whole bands, but these overlap the next by at least 0.94 eV."]}, "run_times": {"relaxation_and_ground_state": ["The learned potential PET-MAD, first guess at the structure, which DFT may not use (9 atoms): 10 s on 4 vCPUs (AMD EPYC).", "r²SCAN+rVV10 single point, 2 runs (9 atoms, spin-polarised): 25 s (54 k-points) and 32 s (48 k-points) on 4 vCPUs (Intel Xeon).", "r²SCAN+rVV10 single point, 11 runs (light settings): from 4 s (9 atoms, 225 k-points) to 19 s (18 atoms, 120 k-points, spin-polarised) on 16 vCPUs, summing to 2.0 min.", "r²SCAN+rVV10 relaxation, 4 runs (9 atoms): from 15 s (108 k-points, 8 steps) to 44 s (225 k-points, 9 steps) on 16 vCPUs, summing to 1.7 min.", "r²SCAN+rVV10 single point with band energies (9 atoms, 225 k-points, bands at 346 k-points): 24 s on 16 vCPUs (Intel Xeon).", "Together these used 70 vCPU-minutes."]}}